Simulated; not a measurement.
{"formula": "InSbO4", "space_group": "P2_1/c", "property": "self-trapping of a carrier as a small polaron", "of": {"carrier": "electron"}, "method": {"name": "r²SCAN supercell at one k-point, searched from several distortions in PBEsol, with the carrier's self-interaction avoided by taking its energy from an orbital of the distorted, neutral cell and its forces from a run with a twentieth of it", "program": "VASP 6.6.1, with our DFT code for the permittivities", "known_error": "In 34 cases in oxides and halides, of which only three were free holes, it agreed with measurement on whether a carrier traps itself."}, "notes": ["A starting distortion around a single atom was calculated for Sb and In, and for no other element.", "The values leave out spin–orbit coupling.", "The remaining notes are on the crystal's structure and ground state.", "The gap of an oxide of Zn, Cd, In or tetravalent Sn in r²SCAN is often half the real one."], "structure": {"cell": {"a": 5.754, "b": 4.802, "c": 5.691, "beta": 111.22}, "sites": [["In", "2a", 0, 0, 0], ["Sb", "2d", 0.5, 0, 0.5], ["O", "4e", 0.1712, 0.1714, 0.3686], ["O", "4e", 0.3631, 0.7141, 0.6737]], "relaxed_in": "r²SCAN", "starting_structure": "a calculated one from the Alexandria database"}, "values": {"trapping_energy_eV": 0.0}, "ground_state": {"method": "r²SCAN", "program": "our DFT code", "energy_above_hull_meV_per_atom": 0, "magnetic_order": "none"}, "notes_on_the_results": {"notes": ["The supercell has 72 atoms, and its images lie 9.6 Å apart. In that cell, at one mean-value k-point, away from Γ, VASP relaxed three starting distortions with PBEsol, in which none bound the electron, and then the likeliest of them with r²SCAN. In r²SCAN, at that k-point, the undistorted cell's lowest empty orbital is 49% on O, 30% on Sb and 21% on In, counting only what lies within spheres about the atoms, which would miss much of it if it is s-like.", "No self-trapped electron was found. From the likeliest starting structure it spread too far to count as localised in both functionals, even when the forces that it exerts on the atoms were artificially increased. So the trapping energy is given as 0. A large polaron, wider than the cell, isn't ruled out."]}, "run_times": {"this_property": ["Our DFT code, r²SCAN single point (12 atoms, 64 k-points): 11 s on 4 vCPUs (AMD EPYC).", "Our DFT code, r²SCAN DFPT Γ-point phonons, permittivity and Born charges with their ground state (12 atoms, 96 k-points, further k-points of its own for the field's response): 83 s on 16 vCPUs (AMD EPYC).", "pydefect, finite-size charge corrections: 2 s on 4 vCPUs (AMD EPYC)."]}}